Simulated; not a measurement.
{"formula": "Cu2ZnSiS4", "space_group": "I-42m", "property": "refractive index and optical absorption", "method": {"name": "r²SCAN by independent particles, moved to HSE06's gap, without excitons, local fields, phonons or spin–orbit coupling", "program": "dft", "known_error": "In our tests on 54 crystals with direct gaps over 1.2 eV, it missed the refractive index measured below the gap by 3% on average, while Abbe numbers were about a quarter too high, and absorption near the edge was often only half the measured."}, "notes": ["The onsets share the error of HSE06's gap. In our tests on 80 compounds of Cu or Ag, HSE06 missed the measured gap by 0.35 eV on average, and was usually too narrow.", "The remaining notes are on the crystal's structure and ground state.", "r²SCAN puts Cu's and Ag's filled d levels too high, so such a compound's gap is typically 0.6 to 1.1 eV too narrow, and can close."], "values": {"refractive_index_at_long_wavelengths": 2.5, "electronic_permittivity": 6.24, "refractive_index_at_589_nm": 2.64, "refractive_index_at_589_nm_by_polarisation": {"across c": 2.61, "along c": 2.69}, "birefringence_at_long_wavelengths": 0.066, "birefringence_at_589_nm": 0.08, "abbe_number": null, "onset_of_direct_absorption_at_1_per_μm_eV": 2.67, "onset_above_band_gap_eV": 0.12, "onset_of_direct_absorption_at_10_per_μm_eV": 3.72, "direct_absorption_at_589_nm_per_μm": 0, "efficiency_of_an_ideal_solar_cell_0.5_μm_thick_by_direct_absorption_percent": 8.7}, "structure": {"cell": {"a": 5.225, "c": 10.486}, "sites": [["Cu", "4d", 0, 0.5, 0.25], ["Zn", "2a", 0, 0, 0], ["Si", "2b", 0, 0, 0.5], ["S", "8i", 0.2333, 0.2333, 0.3772]], "relaxed_in": "r²SCAN", "starting_structure": "a calculated one from the Alexandria database"}, "ground_state": {"method": "r²SCAN", "program": "dft", "energy_above_hull_meV_per_atom": 0, "magnetic_order": "none"}, "notes_on_the_results": {"notes": ["Every transition is moved up by 0.90 eV, which makes the least direct gap 2.55 eV, as in HSE06. That is also its band gap.", "The transition across r²SCAN's least direct gap, at Γ, is allowed: its Kane energy 2|p|²/m is 1.75 eV, as a mean over polarisations (2.6 across c and 0.00 along c). That is summed over the 2 transitions within about 0.03 eV of the lowest.", "Some polarisation reaches 1 per μm at 2.60 eV, and at 3.05 eV all of them do, a spread of 0.45 eV. By axis, it is first reached at 2.60 eV across c and 3.05 eV along c.", "Up to 10 eV, the mean ε₂, smoothed, has peaks of 9.7 at 5.2 eV, 9.5 at 6.6 eV and 9.1 at 7.9 eV.", "The mean index rises by 0.1479 from 656 to 486 nm, for an Abbe number of 11.1, which doesn't count, since the crystal absorbs at or near those wavelengths.", "Sunlight (AM1.5G) offers 5.6 mA/cm² above the band gap of 2.55 eV, of which a film 500 nm thick on a mirror, with no reflection at its front, absorbs 4.2. With only the radiative loss of a perfect absorber with that gap, a film's efficiency would be 8.7%."]}, "run_times": {"this_property": ["HSE06 single point with band energies (8 atoms, 75 k-points, bands at 3 k-points): 21 s on 16 vCPUs (AMD EPYC).", "r²SCAN single point with independent-particle optics, 2 runs (8 atoms, 147 k-points): 12 s (1 k-point for the optics, 13 empty bands) and 75 s (29 empty bands) on 4 vCPUs (AMD EPYC).", "Together these used 11 vCPU-minutes."]}}